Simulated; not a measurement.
{"reaction": "AuMe3(NCMe) → AuMe3 + MeCN", "what": "Loss of NCMe from (acetonitrile)trimethylgold as a neutral molecule, in the gas", "ligands": {"Me": "methyl", "NCMe": "acetonitrile"}, "about": "Each species is calculated as one uncharged molecule in vacuum, in its lowest form found, whatever its form in a real solid, liquid or vapour. Molecules are chosen to fill series, and some have never been made.", "series": ["Loss of NCMe from MMe3(NCMe) as a neutral molecule, in the gas", "Loss of L from AuMe3L as a neutral molecule, in the gas"], "method": {"program": "The DFT code, in Gaussian basis sets, with all electrons and scalar relativity (X2C).", "structures": "Shapes, conformers and spins were searched with the learned potential OrbMol-v2. The lowest few of each spin were then relaxed in PBE0-D3(BJ), which also gave the harmonic vibrations. That used x2c-TZVPPall on C and H, and the energies' basis on other atoms.", "energies": "Single points on those structures, each with a search for lower electronic states, in x2c-TZVPPall (quadruple zeta from K on) with added diffuse functions, and with no counterpoise correction. Open shells are unrestricted, and so is a singlet where that lowers it. Each species has the spin that is lowest in ωB97M-V, which is the main method. ωB97M(2) is a double hybrid. Its second-order term can fail badly for a partly filled d shell, above all in the first row.", "CCSD(T)": "On restricted Hartree–Fock orbitals, in x2c-TZVPPall, plus MP2's change on going to x2c-QZVPPall with added diffuse functions. Hf to Hg instead have cc-pwCVTZ-PP and cc-pwCVQZ-PP, with core potentials. The valence is correlated, with any shells just under it, and the rest is frozen. It isn't extrapolated to a complete basis.", "thermal_terms": "An ideal gas at 1 bar, of rigid rotors with PBE0-D3(BJ)'s unscaled harmonic vibrations. The entropy of modes under about 100 cm⁻¹ is damped by Grimme's formula. Only one conformer counts, so entropies and free energies of floppy molecules are rough. All the methods share these terms, and the spin–orbit shift.", "charges_and_bond_orders": "Intrinsic charges and spin populations come from the DFT code's own form of intrinsic atomic orbitals, and bond orders are Wiberg–Mayer indices in similar orbitals.", "spin_orbit_coupling": "Its shift is that of self-consistent two-component PBE0, in a triple-zeta basis with spin–orbit core potentials on heavy atoms. A light degenerate radical has its first-order lowering instead, and a free F, Cl or Br atom has its hydride's shift plus that lowering (an atom's from the DFT code's built-in PBE atom)."}, "check_against_measurements": "On 25 measured binding enthalpies of neutral ligands (mostly CO on transition metals, and amines and ethers on group 13), ωB97M-V is off by a mean of 13 kJ/mol (12%), and misses the marks that were set beforehand. Its changes between like molecules are 52% off, and 23 of the 27 clear ones have the right sign. The other methods' mean errors are PBE0-D3(BJ) 14% (a miss), r²SCAN-D4 17% (a miss), ωB97M(2) 27% (a miss), CCSD(T) 9.9% on 18. CCSD(T)'s leaves out 2 cases with a free Cu atom or opposed spins, withheld by a rule made after this check showed that such values can be far off.", "check_of_the_search": "Of 139 random reactions that were searched again, with 2.5 times the effort and other random starts, 0 of 263 species and 2 of 32 saddles came out over 4 kJ/mol lower. The largest fall in a barrier was 41 kJ/mol (13%). The reaction enthalpies moved by a mean of 0.1 kJ/mol (0.04%). That leaves out 1 whose repeat hadn't ended.", "products_less_reactants": {"enthalpy_at_298_K_kJ_per_mol": {"ωB97M-V": 82.4, "PBE0-D3(BJ)": 84.1, "r²SCAN-D4": 86.5, "ωB97M(2)": 89.7, "CCSD(T)": 80.8}, "agreement": "The 5 values agree on its sign. They span 9 kJ/mol, or 11% of ωB97M-V's.", "its_parts_kJ_per_mol": {"ωB97M-V electronic energy": 91.6, "spin–orbit shift": -1.3, "PBE0-D3(BJ) zero-point energy": -8.1, "heating to 298 K": 0.1}, "PBE0-D3(BJ)_entropy_at_298_K_J_per_mol_K": 146, "ωB97M-V_Gibbs_energy_at_1_bar_kJ_per_mol": {"298 K": 39, "500 K": 7, "700 K": -24}, "D3(BJ)_dispersion's_part_of_PBE0's_value_kJ_per_mol": 9.5}, "the_broken_bond_in_PBE0-D3(BJ)": {"ligand": "NCMe", "distances_Å": {"Au–N": 2.092}, "bond_order": 0.25, "relaxed_force_constant_N_per_m": 120, "ligand's_intrinsic_charge_e": 0.1, "ligand's_Bader_charge_e": 0.1, "electronic_energy_to_part_the_unrelaxed_fragments_kJ_per_mol": 100, "their_relaxation_afterwards_kJ_per_mol": {"the rest": -6, "the ligand": 0}}, "ceilings_on_the_rate": {"method": "A rough ceiling, as no path was searched: the equilibrium constant, times the rate at which the two products would rejoin if every collision of hard spheres 5 Å across did so, and at most kT/h. A barrier to rejoining, a change of spin or the need to line up makes the real rate lower, perhaps by powers of ten. It's the forward rate alone, in the high-pressure limit, so a small molecule at a reactor's pressure can be far slower, and a surface far faster. The rates aren't checked against measurements, and an error of 10 kJ/mol changes one 8-fold at 300 °C. The methods share their entropies, whose error can be tenfold too, and isn't in the spread.", "200 °C": {"log10_of_the_rate_per_s": {"ωB97M-V": 8.6, "PBE0-D3(BJ)": 8.4, "r²SCAN-D4": 8.1, "ωB97M(2)": 7.7, "CCSD(T)": 8.7}, "spread_across_methods_in_powers_of_ten": 1.0, "in_ωB97M-V": {"set_by": "the products' parting", "ΔH_kJ_per_mol": 80, "log10_of_the_prefactor_of_exp(−ΔH/RT)_per_s": 17.4}}, "300 °C": {"log10_of_the_rate_per_s": {"ωB97M-V": 10.2, "PBE0-D3(BJ)": 10.0, "r²SCAN-D4": 9.8, "ωB97M(2)": 9.5, "CCSD(T)": 10.3}, "spread_across_methods_in_powers_of_ten": 0.8, "in_ωB97M-V": {"set_by": "the products' parting", "ΔH_kJ_per_mol": 79, "log10_of_the_prefactor_of_exp(−ΔH/RT)_per_s": 17.3}}, "400 °C": {"log10_of_the_rate_per_s": {"ωB97M-V": 11.3, "PBE0-D3(BJ)": 11.1, "r²SCAN-D4": 10.9, "ωB97M(2)": 10.7, "CCSD(T)": 11.4}, "spread_across_methods_in_powers_of_ten": 0.7, "in_ωB97M-V": {"set_by": "the products' parting", "ΔH_kJ_per_mol": 77, "log10_of_the_prefactor_of_exp(−ΔH/RT)_per_s": 17.3}}}, "species": [{"species": "AuMe3(NCMe)", "name": "(acetonitrile)trimethylgold", "formula": "C5H12AuN", "spin": "singlet", "spins_tried": ["singlet", "triplet"], "starts_relaxed": {"by the learned potential": 54, "by DFT, until clearly higher": 3}, "in_PBE0-D3(BJ)": {"bonds_to_the_centre": [{"ligand": "Me", "count": 2, "distances_Å": {"Au–C": 2.105}, "bond_order": 0.49, "relaxed_force_constant_N_per_m": 210, "ligand's_intrinsic_charge_e": -0.45}, {"ligand": "Me", "count": 1, "distances_Å": {"Au–C": 2.015}, "bond_order": 0.74, "relaxed_force_constant_N_per_m": 284, "ligand's_intrinsic_charge_e": -0.22}, {"ligand": "NCMe", "count": 1, "distances_Å": {"Au–N": 2.092}, "bond_order": 0.25, "relaxed_force_constant_N_per_m": 120, "ligand's_intrinsic_charge_e": 0.1}], "angles_degrees": {"C–Au–C": [88, 89, 177], "C–Au–N": [91, 92, 180]}, "centre's_charge_e": {"intrinsic": 1.01, "Bader": 0.54}, "dipole_moment_D": 7.09, "highest_filled_level_eV": -5.84, "orbital_gap_eV": 5.11, "zero_point_energy_kJ_per_mol": 409.5, "entropy_at_298_K_J_per_mol_K": 470, "strongest_harmonic_infrared_bands_[cm⁻¹,km/mol]": [[510, 65], [3027, 118], [3055, 36], [3109, 69], [3123, 67]], "atoms_Å": "Au 0.000 0.000 0.000; C 0.564 -1.361 -1.504; H -0.263 -2.022 -1.768; H 0.896 -0.846 -2.409; H 1.388 -1.982 -1.143; C -1.136 -1.452 0.813; H -2.079 -1.482 0.265; H -1.336 -1.241 1.862; H -0.636 -2.414 0.708; C -0.608 1.286 1.551; H -0.341 2.326 1.349; H -1.689 1.228 1.695; H -0.129 0.985 2.486; C 2.662 3.346 -1.901; C 1.835 2.315 -1.318; N 1.183 1.498 -0.855; H 2.140 4.302 -1.866; H 3.594 3.428 -1.343; H 2.887 3.097 -2.939"}}, {"species": "AuMe3", "name": "trimethylgold", "formula": "C3H9Au", "spin": "singlet", "spins_tried": ["singlet", "triplet"], "starts_relaxed": {"by the learned potential": 22, "by DFT, until clearly higher": 2}, "in_PBE0-D3(BJ)": {"bonds_to_the_centre": [{"ligand": "Me", "count": 2, "distances_Å": {"Au–C": 2.084}, "bond_order": 0.49, "relaxed_force_constant_N_per_m": 219, "ligand's_intrinsic_charge_e": -0.46}, {"ligand": "Me", "count": 1, "distances_Å": {"Au–C": 2.013}, "bond_order": 0.89, "relaxed_force_constant_N_per_m": 255, "ligand's_intrinsic_charge_e": 0.02}], "angles_degrees": {"C–Au–C": [90, 94, 176]}, "centre's_charge_e": {"intrinsic": 0.9, "Bader": 0.42}, "dipole_moment_D": 0.74, "highest_filled_level_eV": -6.49, "orbital_gap_eV": 3.96, "zero_point_energy_kJ_per_mol": 282.2, "entropy_at_298_K_J_per_mol_K": 374, "strongest_harmonic_infrared_bands_[cm⁻¹,km/mol]": [[505, 136], [3008, 46], [3087, 36], [3092, 36], [3118, 40]], "atoms_Å": "Au 0.000 0.000 0.000; C -0.907 1.196 1.446; H -0.396 1.160 2.411; H -0.978 2.241 1.136; H -1.928 0.822 1.597; C 1.737 0.982 0.265; H 1.510 2.037 0.142; H 2.047 0.755 1.282; H 2.440 0.614 -0.476; C 0.785 -1.257 -1.460; H 1.640 -1.835 -1.098; H 1.098 -0.709 -2.353; H 0.007 -1.970 -1.762"}}, {"species": "MeCN", "name": "acetonitrile", "formula": "C2H3N", "smiles": "CC#N", "spin": "singlet"}], "run_times": ["search over shapes, conformers and spins, with the learned potential OrbMol-v2, 3 runs (6 to 19 atoms): 12 to 126 s each on 4 vCPUs (AMD EPYC).", "PBE0-D3(BJ) relaxations and vibrations, in the DFT code, 2 runs (13 to 19 atoms): 143 to 310 s each on 8 vCPUs (AMD EPYC).", "single points in four functionals, with PBE0's charges and bond orders, in the DFT code, 2 runs (13 to 19 atoms): 111 to 231 s each on 8 vCPUs (AMD EPYC).", "PBE0-D3(BJ) relaxations and vibrations, in the DFT code (6 atoms): 22 s on 4 vCPUs (AMD EPYC).", "single points in four functionals, with PBE0's charges and bond orders, in the DFT code (6 atoms): 14 s on 4 vCPUs (AMD EPYC).", "PBE0 single points without and with spin–orbit coupling, in the DFT code (19 atoms): 13 s on 8 vCPUs (AMD EPYC).", "CCSD(T) in a triple-zeta basis, and MP2 in a quadruple-zeta one, in the DFT code (19 atoms): 399 s on 32 vCPUs (AMD EPYC).", "PBE0 single points without and with spin–orbit coupling, in the DFT code, 2 runs (6 to 13 atoms): 4 to 10 s each on 4 vCPUs (AMD EPYC).", "CCSD(T) in a triple-zeta basis, and MP2 in a quadruple-zeta one, in the DFT code (13 atoms): 94 s on 16 vCPUs (AMD EPYC).", "CCSD(T) in a triple-zeta basis, and MP2 in a quadruple-zeta one, in the DFT code (6 atoms): 6 s on 4 vCPUs (AMD EPYC).", "PBE0-D3(BJ) single points of the two unrelaxed fragments, in the DFT code (13 atoms): 16 s on 4 vCPUs (AMD EPYC)."]}